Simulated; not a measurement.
{"formula": "RbTlSbF5", "space_group": "Cmcm", "property": "band gap", "method": {"name": "HSE06, without phonons or spin–orbit coupling, but for the values that name the coupling", "program": "dft", "known_error": "In our tests on ten halides of Tl or Pb, HSE06 without spin–orbit coupling missed the measured gap by 0.3 eV on average, either way."}, "notes": ["The change that spin–orbit coupling makes to the gap is from HSE06 made self-consistent with it.", "In our tests on five halides of Tl or Pb, HSE06's gap with the coupling was 0.4 to 1.0 eV narrower than the measured one."], "values": {"band_gap_eV": 5.4, "gap_type": "direct", "valence_top_at": "Γ", "conduction_bottom_at": "Γ", "least_direct_gap_eV": 5.4, "band_gap_with_spin_orbit_eV": 5.22, "least_direct_gap_with_spin_orbit_eV": 5.22}, "structure": {"cell": {"a": 6.347, "b": 13.572, "c": 6.943}, "sites": [["Rb", "4c", 0, 0.0594, 0.25], ["Tl", "4c", 0, 0.7454, 0.25], ["Sb", "4c", 0, 0.4116, 0.25], ["F", "4c", 0, 0.2672, 0.25], ["F", "16h", 0.2368, 0.3833, 0.048]], "relaxed_in": "r²SCAN", "starting_structure": "a calculated one, made by putting other elements into a structure from the Materials Project or the Crystallography Open Database and relaxing it with the learned potential PET-OMat"}, "ground_state": {"method": "r²SCAN", "program": "dft", "energy_above_hull_meV_per_atom": 20, "band_gap_eV": 4.64, "band_gap_with_spin_orbit_eV": 4.43, "magnetic_order": "none"}, "notes_on_the_results": {"notes": ["The remaining notes are on the crystal's structure and ground state.", "The crystal lies 20 meV per atom above another structure of this formula, one from our own calculations in space group Cmcm too but with its atoms arranged differently."]}, "run_times": {"this_property": ["HSE06 single point with band energies (16 atoms, 3×3×3 k-mesh, bands at 6 k-points): 8 s on 16 vCPUs (AMD EPYC).", "HSE06 single point (16 atoms, 3×3×3 k-mesh): 7 s on 16 vCPUs (AMD EPYC).", "HSE06+SOC single point (16 atoms, 3×3×3 k-mesh): 2.2 min on 16 vCPUs (Intel Xeon).", "Together these used 39 vCPU-minutes."]}}